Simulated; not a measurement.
{"formula": "La2ScPd3Al4", "space_group": "P-4m2", "property": "optical response and colour of a metal", "method": {"name": "r²SCAN", "program": "dft", "known_error": "In our tests on 21 metals, its reflectance near 633 nm missed the measured one by 4 percentage points in the median, but by 19 to 28 in copper, TiN and AuAl₂, and in an earlier test by 38 in VN."}, "notes": ["The spectrum is that of independent particles, without local fields or spin–orbit coupling. The free electrons' damping isn't calculated, but taken as 0.1 eV. The transitions between bands are smeared by 0.1 eV, and their lifetimes, which would smooth peaks and dips, are left out.", "A reflectance is a flat surface's at normal incidence, and the colour is that of its mirror reflection in daylight. They and ε are means over polarisations. The film is free-standing and has that mean ε, and the sunlight is AM1.5G. The sphere is far smaller than the wavelength, and a value for a range is a mean over photon energy.", "r²SCAN misplaces the f levels of La, so the transitions from or to them are unreliable.", "The lowest plasmon is taken as the first energy at which ε₁ rises through zero with an ε₂ under 2, or under 5 if that zero is sharp. The strongest peak of energy loss can lie far higher. Over 8 eV ε₁ often grazes zero, so the plasmon can be many eV wide, and another zero could have counted. Its energy hasn't been tested against measurement."], "values": {"unscreened_plasma_energy_of_free_electrons_eV": 3.64, "least_unscreened_plasma_energy_over_polarisations_eV": 1.77, "polarisation_of_plasmon_and_onset": "across c", "lowest_plasmon_eV": 12.94, "interband_onset_eV": null, "reflectance_percent": {"450 nm": 51, "550 nm": 54, "633 nm": 60, "650 nm": 61}, "permittivity_at_633_nm": {"ε1": -7.0, "ε2": 13}, "interband_ε2": {"0.5 eV": 71, "0.75 eV": 55, "1 eV": 42, "1.25 eV": 24, "1.5 eV": 27, "2 eV": 13, "3 eV": 7.7, "5 eV": 5.9}, "plasmonic_quality_−ε1/ε2_at_633_nm": 0.53, "colour_CIELAB": {"L*": 79, "a*": 3, "b*": 4, "C*": 5}, "sunlight_absorbed_by_an_opaque_piece_percent": 38, "daylight_through_a_10_nm_film_percent": 35, "width_of_hyperbolic_range_eV": 0.0, "absorption_of_a_small_sphere_in_water_um2_per_um3": {"400 to 700 nm": 25, "700 to 1350 nm": 5.0}, "mean_interband_ε2_from_800_to_2500_nm": 41}, "structure": {"cell": {"a": 4.298, "c": 11.351}, "sites": [["La", "2g", 0, 0.5, 0.2644], ["Sc", "1a", 0, 0, 0], ["Pd", "1b", 0.5, 0.5, 0], ["Pd", "2g", 0, 0.5, 0.6205], ["Al", "1c", 0.5, 0.5, 0.5], ["Al", "1d", 0, 0, 0.5], ["Al", "2g", 0, 0.5, 0.8423]], "relaxed_in": "r²SCAN", "starting_structure": "a calculated one from the Alexandria database"}, "ground_state": {"method": "r²SCAN", "program": "dft", "energy_above_hull_meV_per_atom": 111, "magnetic_order": "none"}, "notes_on_the_results": {"notes": ["The free electrons' plasma energy is 3.64 eV (4.3 across c and 1.8 along c). The plasmon is given for light polarised across c, where the crystal conducts best. That polarisation's ε₁ first rises through zero at 4.22 eV, but with an ε₂ of 5.8 that is too damped to count as a plasmon. The lowest zero that is sharp, or has little loss, is the plasmon at 12.94 eV.", "Up to 8 eV, the mean ε₂ of the transitions between bands has a local peak of 7.3 at 5.8 eV. For light polarised across c, the ε₂ of the transitions between bands is already over 1 at 0.3 eV, the lowest energy that is looked at, so no onset is given. A clear window, in which it stays under 1 just above the plasmon, is looked for only where the plasmon lies under 5 eV.", "At 633 nm, depending on the polarisation, it reflects 59% across c and 62% along c, a contrast of 3 points.", "The absorption of a small sphere of it in water has no strong, clear peak between 0.5 and 5 eV, but rises to 64 μm² per μm³ by 5 eV. The sphere's plasmon needs ε₁ near −3.5 and a small ε₂.", "From 4.39 eV to 5.46 eV, ε₁ is negative for one polarisation and positive for another, and that is the widest of several such stretches. But to count as hyperbolic it has to be larger in size than ε₂ in both, and no such range is 0.05 eV wide. Within that stretch it comes nearest at 4.96 eV, where ε is 1.1 + 5.9i across c and −1.4 + 5.7i along c."]}, "run_times": {"this_property": ["r²SCAN single point with independent-particle optics (10 atoms, 294 k-points, 147-point k-mesh for the optics, 157 bands, k·p interpolation between the k-points): 2.8 min on 4 vCPUs (Intel Xeon)."]}}